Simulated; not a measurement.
{"formula": "KIn2Br3", "space_group": "I4/mmm", "property": "Bader charges", "method": {"name": "r²SCAN+rVV10, with Bader's analysis of the density", "program": "our DFT code", "known_error": "In our tests on over 100 crystals, our DFT code's and VASP's mean charges of an element differed by 0.01 e in the median, and by about 0.3 e at most, in perchlorates, where our DFT code's match a calculation with all the electrons."}, "notes": ["Sites are numbered by element in the order of the structure's list, and are given only where an element's atoms differ by 0.05 e or more.", "A Bader charge is not an oxidation state: in a salt it's usually smaller, and in an alloy it also counts how the atoms share the space.", "Our own script averages the atoms' charges, and gives any maximum of the density on a bond between two like atoms of a non-metal or metalloid to those atoms.", "The remaining notes are on the crystal's structure and ground state.", "The gap of a halide in r²SCAN+rVV10 is typically 25 to 35% too narrow, by our tests."], "values": {"mean_charges_e": {"K": 0.84, "In": 0.71, "Br": -0.75}, "charges_of_unlike_sites_e": {"Br1": -0.79, "Br2": -0.74}, "mean_basin_volumes_Å3": {"K": 21.7, "In": 31.8, "Br": 41.8}}, "structure": {"cell": {"a": 4.624, "c": 19.697}, "sites": [["K", "2a", 0, 0, 0], ["In", "4e", 0, 0, 0.3338], ["Br", "2b", 0, 0, 0.5], ["Br", "4e", 0, 0, 0.1636]], "relaxed_in": "r²SCAN+rVV10", "starting_structure": "a calculated one from the Alexandria database"}, "ground_state": {"method": "r²SCAN+rVV10", "program": "our DFT code", "energy_above_hull_meV_per_atom": 50, "magnetic_order": "none"}, "run_times": {"this_property": ["Our DFT code, r²SCAN+rVV10 single point with Bader charges (6 atoms, 243 k-points): 18 s on 4 vCPUs (Intel Xeon)."]}}